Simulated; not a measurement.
{"formula": "Ca6Se5S", "space_group": "C2/m", "property": "surface energy and band edges", "of": {"face": "(0 1 0)", "termination": "Ca2Se2, with Ca2SeS at 2.06 Å beneath it as cut"}, "method": {"name": "r²SCAN+rVV10 on a slab, with HSE06 for the band edges that are marked so", "program": "our DFT code", "known_error": "In our tests on ten faces, ionisation energies were on average 0.4 eV off in HSE06 and 0.8 in r²SCAN, and up to 1.1 and 1.7 too low (MgO), and seven faces' affinities 0.3 and 0.4 eV off on average, and up to 0.9 and 1.2; the surface energy is untested."}, "notes": ["The band edges are the crystal's own, and leave out the face's states in the gap.", "The cut breaks 16.4 Ca–Se (2.94 to 2.97 Å) bonds per nm², for the two new faces together.", "The slab is bare and stoichiometric. A learned potential (PET-OMat) chose its cut and starting positions, from which r²SCAN+rVV10 relaxed it, with its middle held. A reconstruction may have been missed.", "The remaining notes are on the crystal's structure and ground state.", "The gap in r²SCAN+rVV10 is typically 20 to 30% too narrow, by our tests."], "structure": {"cell": {"a": 7.19, "b": 12.452, "c": 7.188, "beta": 109.48}, "sites": [["Ca", "4i", 0.2551, 0, 0.7468], ["Ca", "8j", 0.246, 0.3364, 0.7471], ["Se", "2a", 0, 0, 0], ["Se", "4g", 0, 0.3324, 0], ["Se", "4h", 0, 0.1667, 0.5], ["S", "2d", 0, 0.5, 0.5]], "relaxed_in": "r²SCAN+rVV10", "starting_structure": "a calculated one from the Alexandria database", "slab": {"atoms": 36, "thickness_A": 18.7, "surface_cell": {"a": 7.19, "b": 7.19, "gamma": 109.5}}}, "values": {"surface_energy_J_per_m2": 1.01, "ionisation_energy_eV": 5.2, "electron_affinity_eV": 2.73, "ionisation_energy_hse06_eV": 5.46, "electron_affinity_hse06_eV": 2.45, "gap_at_face_eV": 1.9, "filled_surface_states_above_valence_top_eV": 0.57, "tensile_surface_stress_averaged_over_directions_N_per_m": 0.7, "outer_atoms_move_out_from_slab_middle_A": {"Ca": -0.18, "Se": 0.03}}, "ground_state": {"method": "r²SCAN+rVV10", "program": "our DFT code", "energy_above_hull_meV_per_atom": 5, "magnetic_order": "none"}, "repeats": [{"of": "a slab", "report": ["VASP repeated this slab, with its atoms where our DFT code left them. Its figures, with our DFT code's in brackets, are: surface energy 1.01 J/m² (1.01 J/m²); surface stress 0.7 N/m (0.7 N/m); ionisation energy 5.20 eV (5.20 eV); electron affinity 2.72 eV (2.73 eV); ionisation energy in HSE06 5.46 eV (5.46 eV); electron affinity in HSE06 2.44 eV (2.45 eV).", "Its runs were for 2 slabs together."]}], "run_times": {"this_property": ["The learned potential PET-OMat, first guess at the structure, which DFT may not use (12 atoms): 13 s on 4 vCPUs (AMD EPYC).", "The learned potential PET-OMat, screening and relaxations of candidate slabs, 3 runs (at most 128 atoms): from 27 s (1 face) to 3.9 min (17 faces) on 16 vCPUs, summing to 4.8 min.", "Our DFT code, r²SCAN+rVV10 relaxation in a fixed cell, 6 runs (cell with vacuum): from 26 s (24 atoms, 9 k-points, 4 steps) to 1.7 min (72 atoms, 4 k-points, 4 steps) on 16 vCPUs (Intel Xeon), summing to 5.4 min.", "Our DFT code, r²SCAN+rVV10 single point, 6 runs (cell with vacuum): from 19 s (36 atoms, 9 k-points) to 90 s (72 atoms, 6 k-points) on 16 vCPUs (Intel Xeon), summing to 4.6 min.", "Our DFT code, r²SCAN+rVV10 single point, 6 runs: from 19 s (12 atoms, 54 k-points) to 54 s (48 atoms, 2 k-points, cell with vacuum) on 4 vCPUs (Intel Xeon), summing to 3.2 min.", "Our DFT code, r²SCAN+rVV10 single point with band energies, 3 runs (cell with vacuum): from 41 s (36 atoms, 9 k-points, bands at 20 k-points) to 3.9 min (72 atoms, 6 k-points, bands at 14 k-points) on 16 vCPUs (Intel Xeon), summing to 7.2 min.", "Our DFT code, r²SCAN+rVV10 single point with band energies, 2 runs (12 atoms, bands at 1 k-point): 12 s (3×3×3 k-mesh) and 16 s (36 k-points) on 4 vCPUs (Intel Xeon).", "Our DFT code, HSE06 single point with band energies (12 atoms, 36 k-points, bands at 2 k-points): 37 s on 16 vCPUs (AMD EPYC).", "Our DFT code, HSE06 single point, 3 runs (cell with vacuum): from 44 s (24 atoms, 4 k-points) to 3.4 min (48 atoms, 4 k-points) on 16 vCPUs (Intel Xeon), summing to 5.7 min.", "Together these used 7.8 vCPU-hours.", "These runs were for 3 cuts of its faces together."]}}